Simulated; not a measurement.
{"formula": "Mo2BC", "space_group": "Cmcm", "property": "relaxed structure and ground state", "method": {"name": "LDA", "program": "dft", "in_general": "The crystal is relaxed with density functional theory in a plane-wave PAW code, using LDA, the local density approximation, with spin. DFT starts from a learned potential's guess (PET-MAD or PET-OMat) where that lies near the starting structure, and from the starting structure too where the guess goes far. A few collinear magnetic orders are tried wherever a moment survives, and the relaxation keeps the starting symmetry unless such an order lowers it. All this is at 0 K, for perfectly ordered crystals, without zero-point energy, spin–orbit coupling, a Hubbard U or long-range dispersion forces.", "caveats": ["Its PAW files were made for PBE, and in tests two programs' LDA formation energies typically differed by 0.01 eV per atom, and by 0.02 in oxides."]}, "values": {"volume_Å3_per_atom": 10.01, "density_g_per_cm3": 8.9, "formation_energy_eV_per_atom": -0.343, "band_gap_eV": 0.0, "magnetic_order": "none"}, "structure": {"cell": {"a": 3.062, "b": 17.273, "c": 3.029}, "sites": [["Mo", "4c", 0, 0.0721, 0.25], ["Mo", "4c", 0, 0.3146, 0.25], ["B", "4c", 0, 0.472, 0.25], ["C", "4c", 0, 0.1915, 0.25]], "relaxed_in": "LDA", "starting_structure": "a calculated one from the Materials Project", "before_relaxation": {"space_group": "Cmcm", "cell": {"a": 3.115, "b": 17.541, "c": 3.077}, "sites": [["Mo", "4c", 0, 0.0719, 0.25], ["Mo", "4c", 0, 0.3145, 0.25], ["B", "4c", 0, 0.4721, 0.25], ["C", "4c", 0, 0.1912, 0.25]]}}, "notes_on_the_results": {"notes": ["Relaxed Mo₂BC: space group Cmcm, 8 atoms in the primitive cell, 10.01 Å³ per atom, 8.90 g/cm³", "Neighbours: Mo1 has 1 C at 2.06 Å, 6 B (4 at 2.28 and 2 at 2.31 Å) and 10 Mo at 2.91 to 3.06 Å. Mo2 has 5 C (1 at 2.13 and 4 at 2.16 Å), 1 B at 2.72 Å and 12 Mo at 2.91 to 3.10 Å [MoC₅B octahedron, uneven bonds]. B has 2 B at 1.80 Å (115° apart) and 7 Mo (4 at 2.28, 2 at 2.31 and 1 at 2.72 Å). C has 6 Mo (1 at 2.06, 1 at 2.13 and 4 at 2.16 Å).", "Formation energy: −0.343 eV per atom, from bcc Mo (space group Im-3m), α-rhombohedral B (space group R-3m) and graphite (space group P6_3/mmc).", "Magnetism: no moments. No lower state came from starting with parallel or opposed spins.", "Band gap (LDA): none, so it is a metal. The density of states at the Fermi level, averaged over about 0.1 eV, is 0.35 per eV per atom."]}, "run_times": {"this_calculation": ["LDA single point, 10 runs: from 4 s (8 atoms, 384 k-points, light settings) to 12 s (16 atoms, 192 k-points, spin-polarised, light settings) on 4 vCPUs (AMD EPYC), summing to 72 s.", "LDA single point, 3 runs (16 atoms, spin-polarised, light settings): from 4 s to 7 s (both of those: 240 k-points) on 16 vCPUs (AMD EPYC), summing to 16 s.", "LDA relaxation (8 atoms, 528 k-points, 6 steps): 7 s on 4 vCPUs (AMD EPYC).", "LDA single point with band energies (8 atoms, 640 k-points, bands at 456 k-points): 9 s on 4 vCPUs (AMD EPYC).", "Together these used 10 vCPU-minutes."]}}